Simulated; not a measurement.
{"formula": "Ni6SnSb", "space_group": "P4/mmm", "property": "Mössbauer parameters", "of": {"nucleus": "119Sn"}, "method": {"name": "r²SCAN", "program": "dft", "known_error": "In our tests its isomer shifts missed 27 measured ones by 0.12 mm/s on average, and its splittings were typically a quarter off, and too large for tin(II)."}, "notes": ["The parameters are for atoms at rest. Velocities are for the γ ray of 23.87 keV. The splitting has the sign of eQVzz, for the excited level's tabulated quadrupole moment Q of −132 mb (Stone, IAEA, INDC(NDS)-0833, 2021).", "The isomer shift is against CaSnO₃ or SnO₂, from the density at the nucleus by a straight line that is fitted to the measured shifts of 27 sites. How well it ranks similar crystals hasn't been tested.", "Spin–orbit coupling is left out, which can move the gradients at and beside Sn and Sb. In our tests it moved some heavy elements' by next to nothing, and Bi's in Bi₂Se₃ by over half."], "structure": {"cell": {"a": 3.688, "c": 7.379}, "sites": [["Ni", "1a", 0, 0, 0], ["Ni", "1b", 0, 0, 0.5], ["Ni", "4i", 0, 0.5, 0.2517], ["Sn", "1c", 0.5, 0.5, 0], ["Sb", "1d", 0.5, 0.5, 0.5]], "relaxed_in": "r²SCAN", "starting_structure": "a calculated one from the Open Quantum Materials Database"}, "values": {"sites": {"Sn": {"isomer_shift_mm_per_s": 1.38, "quadrupole_splitting_mm_per_s": 0.01, "Vzz_1e21_V_per_m2": -0.167, "asymmetry": 0, "Vzz_axis": "along c"}}}, "ground_state": {"method": "r²SCAN", "program": "dft", "energy_above_hull_meV_per_atom": 13, "magnetic_order": "none"}, "notes_on_the_results": {"notes": ["By Löwdin's projections, Sn's valence shell holds 1.47 s and 3.05 p electrons, of which the p orbital along the axis of Vzz holds 1.03 electrons, and the two across it 1.01 each on average. These counts move charge from anions to cations, so they compare only between sites with like neighbours, and to about 0.03 electron. In our tests an imbalance of under 0.2 electron followed the gradient poorly. In a few test crystals an s electron was worth about +3.6 mm/s of shift, and a p electron −0.4."]}, "run_times": {"this_property": ["r²SCAN single point with electric field gradients (8 atoms, 3,872 k-points): 20 s on 16 vCPUs (AMD EPYC).", "r²SCAN single point with electric field gradients (8 atoms, 1,728 k-points): 34 s on 4 vCPUs (AMD EPYC).", "r²SCAN single point (8 atoms, 968 k-points): 34 s on 4 vCPUs (AMD EPYC).", "Together these used 9.9 vCPU-minutes."]}}